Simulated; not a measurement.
{"formula": "CaH4P2O8", "space_group": "P-1", "property": "elastic stiffness", "method": {"name": "r²SCAN, from the stresses under strains of about 1% with the atoms relaxed, at 0 K", "program": "dft", "known_error": "In our tests of r²SCAN on semiconductors and insulators without moments, the bulk modulus was typically 6% from the measured one (167 crystals), and the shear modulus 4%, mostly too high (57)."}, "notes": ["The constants are the independent ones, in Voigt's notation, with x along a and y in the plane of a and b.", "The first three moduli are a polycrystal's, as Hill's means of Reuss's and Voigt's bounds, and they give the sound speeds and the Debye temperature. The hydrostatic bulk modulus is a single crystal's, in the limit of zero pressure. The minimum conductivity is Cahill's estimate of what vibrations alone would carry in the same solid fully disordered, at high temperature, and isn't the crystal's.", "An elastically stable crystal can still have unstable vibrations.", "The remaining notes are on the crystal's structure and ground state.", "The gap in r²SCAN is typically 20 to 30% too narrow, by our tests."], "caution": "The crystal's structure or ground state is in some doubt; see the notes after the results.", "structure": {"cell": {"a": 5.551, "b": 7.545, "c": 8.225, "alpha": 110.09, "beta": 109.1, "gamma": 93.41}, "sites": [["Ca", "2i", 0.1872, 0.8133, 0.4177], ["H", "1a", 0, 0, 0], ["H", "1h", 0.5, 0.5, 0.5], ["H", "2i", 0.1434, 0.6242, 0.7705], ["H", "2i", 0.2384, 0.4834, 0.0087], ["H", "2i", 0.4124, 0.1766, 0.0629], ["P", "2i", 0.1725, 0.2345, 0.3116], ["P", "2i", 0.4833, 0.2429, 0.8418], ["O", "2i", 0.0346, 0.4159, 0.3218], ["O", "2i", 0.0416, 0.1023, 0.3725], ["O", "2i", 0.1623, 0.1376, 0.1111], ["O", "2i", 0.2338, 0.3194, 0.8141], ["O", "2i", 0.2784, 0.6032, 0.1227], ["O", "2i", 0.4353, 0.7887, 0.968], ["O", "2i", 0.4561, 0.3286, 0.4423], ["O", "2i", 0.4886, 0.073, 0.6814]], "relaxed_in": "r²SCAN", "starting_structure": "a calculated one from the Materials Project"}, "values": {"bulk_modulus_GPa": 49.8, "shear_modulus_GPa": 28.9, "young_modulus_GPa": 72.7, "poisson_ratio": 0.26, "elastically_stable": true, "elastic_constants_GPa": {"C11": 101, "C12": 31.8, "C13": 46.2, "C22": 71.4, "C23": 34.4, "C33": 89.4, "C44": 36.3, "C55": 39.8, "C66": 31.0, "C14": 1.4, "C15": -2.7, "C16": 3.8, "C24": 15.7, "C25": 1.1, "C26": 3.4, "C34": 21.7, "C35": 0.7, "C36": 9.4, "C45": 6.8, "C46": 6.2, "C56": -5.2}, "density_g_per_cm3": 2.59, "hydrostatic_bulk_modulus_GPa": 45.6, "bulk_modulus_bounds_GPa": [45.6, 54.1], "shear_modulus_bounds_GPa": [26.4, 31.4], "universal_anisotropy_index": 1.1, "bulk_over_shear_modulus": 1.72, "young_moduli_along_x_y_z_GPa": [69.5, 52.8, 53.3], "linear_compressibilities_along_x_y_z_per_TPa": [3.07, 11.0, 7.85], "longitudinal_sound_speed_km_per_s": 5.84, "transverse_sound_speed_km_per_s": 3.34, "mean_sound_speed_km_per_s": 3.71, "debye_temperature_K": 513, "minimum_lattice_thermal_conductivity_W_per_m_K": 1.5}, "measured": ["Measured: density 2.546 g/cm³ (anhydrous).", "Measured: density 2.58 g/cm³ (triclinic)."], "ground_state": {"method": "r²SCAN", "program": "dft", "energy_above_hull_meV_per_atom": 0, "magnetic_order": "none"}, "notes_on_the_results": {"notes": ["The remaining notes are on the crystal's structure and ground state.", "Learned potentials relaxed some other structures of this formula and put them higher, and DFT didn't calculate them, so one may still be lower."]}, "run_times": {"this_property": ["r²SCAN relaxation in a fixed cell for the elastic constants, 13 runs (30 atoms, 80 k-points): from 22 s (5 steps) to 40 s (7 steps) on 16 vCPUs (AMD EPYC), summing to 6.7 min."]}}